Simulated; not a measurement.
{"fragment": "SiHN(C(CH3)(NCH3))(CH3)", "formula": "SiC4H10N2", "face": "Ru(0001)", "about": "Part of a network of reactions for the thermal atomic layer deposition of Ru on itself. The slab was cut from the crystal at rev-vdW-DF2's lattice (a = 2.711, c = 4.276 Å), and is 6.4 Å thick, with its lowest 50% of atoms held. In rev-vdW-DF2's tests of this slab with Cl, CO and an adatom, a finer k-mesh than the energies' moved an energy of adsorption by up to 0.01 eV (0.5%), a wider cell (where the site was the same) by 0.01 eV (0.6%), and more held layers by 0.07 eV (3.3%), where the percentages are of those energies' mean size.", "method": "Plane-wave PAW DFT. rev-vdW-DF2 made the structures and vibrations, from starts that learned potentials proposed, and r²SCAN+rVV10, optB88-vdW and RPBE are single points on those structures. optB88-vdW is close kin to rev-vdW-DF2, so their agreement shows little, and RPBE has no dispersion, so it binds large fragments too weakly. A star marks what is adsorbed. Each fragment is alone in its cell on a clean face, where a film that grows is crowded and rough. Energies are electronic, with no zero-point energy unless they say so. The slab is Ru64, with its lowest 32 atoms held, in a cell of 1.02 nm² by 25 Å, with a dipole correction. Its k-mesh is 2×2 shifted for structures and 3×3 shifted for energies, which are extrapolated from a Gaussian smearing of 0.2 eV. Each energy had a search for lower electronic states. rev-vdW-DF2's also tested for a magnet, and the other methods have spin only where it found one. Free molecules and solids were relaxed in rev-vdW-DF2 too, in cells and meshes of their own, and each method has one cutoff for them and the slab. Atoms count as bonded within 1.22 times the sum of their covalent radii plus 0.1 Å, and hollows of different stacking aren't told apart. Wavenumbers are with the slab held still, so by the reduced mass the stretch of a bond to one of its atoms is too low, by up to about half where that atom is much the lighter.", "search": "The learned potential PET-MAD relaxed 112 starts, which were made by docking it at random sites. It then tried 96 changes to the lowest. Another learned potential relaxed 144 more starts. DFT relaxed 5 of the proposed structures.", "known_errors": ["Against 9 binding energies of H, O and small molecules on Ru, Rh and Ir, derived from measurements, the mean absolute error was 0.33 eV (29% of the mean size) in rev-vdW-DF2, 0.49 (43%) in r²SCAN+rVV10, 0.33 (29%) in optB88-vdW and 0.29 (25%) in RPBE. In rev-vdW-DF2, all of them were too strong. RPBE's error is mostly that of NH₃ and two alkanes, which it binds too weakly or not at all. In rev-vdW-DF2, 7 differences between them of over 0.2 eV (0.61 on average) were 25% off, and 100% had the right sign. So rev-vdW-DF2 missed our pass mark (0.2 eV and 25%, with differences under 50% off and 85% right in sign). Trends between faces are barely tested. No measured case had a halogen, a precursor or a large ligand, or was on Mo or a compound.", "A random 75 early fragments were searched again, about three times as hard and from another seed. In rev-vdW-DF2 that found a state over 0.1 eV lower (3% of a mean formation energy) in 6 of them, by at most 0.8 eV. The larger ones among them had had about 50 to 65 starts on PET-MAD, where later ones have 112."], "first_starts_that_became_something_else_on_PET-MAD": {"SiN(C(CH3)(NCH3))(CH3)* + H*": 19, "cyclo[C(CH3)(NCH3)N(CH3)Si]* + H*": 3, "[CH3][N]1[Si]2[N]([CH3])[C]12[CH3]* + H*": 3, "cyclo[C(CH3)(NCH3)N(CH3)SiH]*": 2, "others": 1}, "formation_energy_eV": {"reaction": "4 CH4(g) + 2 NH3(g) + SiH4(g) → SiHN(C(CH3)(NCH3))(CH3)* + 8 H2(g)", "rev-vdW-DF2": 1.01, "r²SCAN+rVV10": 1.26, "optB88-vdW": 1.11, "RPBE": 4.02, "range": "3.01 eV, 163% of their mean size (0.25 eV without RPBE)", "signs": "agree"}, "in_rev-vdW-DF2": {"bonded": "N to 2 Ru; C to 1 Ru; N to 1 Ru; Si to 3 Ru", "bonds_to_the_slab_Å": {"N5–Ru(s)": [2.16, 2.16], "C6–Ru(s)": [2.16], "N11–Ru(s)": [2.15], "Si16–Ru(s)": [2.35, 2.38, 2.74]}, "own_bonds_Å": {"C1–N5": 1.47, "N5–C6": 1.4, "C6–C7": 1.51, "C6–N11": 1.46, "N11–C12": 1.48, "N11–Si16": 1.86, "Si16–H17": 1.51}, "bader_charge_e": -0.05, "bader_charges_e": {"C1": 0.29, "N5": -1.01, "C6": 0.56, "C7": 0.02, "N11": -1.28, "C12": 0.29, "Si16": 1.54}, "work_function_eV": {"clean": 5.3, "with_it": 4.11}, "d_band_centre_of_the_bonded_atoms_when_clean_eV": -1.46, "largest_move_of_a_slab_atom_Å": 0.19, "wavenumbers_cm-1": "98 109 137 147 159 200 230 233 240 251 282 318 340 375 388 416 451 528 564 650 737 762 896 995 1015 1025 1066 1080 1100 1130 1168 1241 1349 1380 1383 1397 1408 1422 1425 1433 1441 2033 2853 2902 2909 2924 2974 2998 3008 3009 3029", "poses_and_their_eV_above_it_on_the_structures_mesh": [["N to 2 Ru; C to 1 Ru; N to 1 Ru; Si to 3 Ru", 0.0], ["N to 2 Ru; C to 1 Ru; N to 1 Ru; Si to 3 Ru", 0.11], ["N to 1 Ru (×2); Si to 3 Ru", 0.14], ["N to 2 Ru; C to 1 Ru; N to 1 Ru; Si to 3 Ru", 0.18], ["N to 1 Ru; Si to 3 Ru; H to 1 Ru", 0.4]], "structure_Å": "C1 0.00 0.00 2.71; H2 -0.40 0.90 2.21; H3 -0.84 -0.62 3.06; H4 0.58 0.35 3.59; N5 0.91 -0.72 1.80; C6 1.28 -2.02 2.16; C7 0.55 -2.73 3.28; H8 0.79 -2.29 4.27; H9 -0.54 -2.68 3.14; H10 0.83 -3.79 3.29; N11 2.72 -2.28 2.12; C12 3.50 -1.50 3.10; H13 3.20 -1.76 4.13; H14 4.57 -1.73 2.96; H15 3.35 -0.42 2.92; Si16 3.12 -4.09 1.87; H17 3.28 -4.59 3.29; Ru(s) 0.42 -2.06 0.18; Ru(s) 1.75 0.25 0.07; Ru(s) 3.12 -2.08 0.01; Ru(s) 1.68 -4.49 0.02; Ru(s) 4.54 -4.46 0.03"}, "run_times": ["a search for a fragment's poses with the learned potential PET-MAD (81 atoms): 711 s on 16 vCPUs (AMD EPYC).", "relaxations with a learned potential, and not DFT (81 atoms): 23 s on one shared H100.", "rev-vdW-DF2 relaxation of a slab, 6 runs (64 to 81 atoms): 29 to 409 s each on 16 vCPUs (AMD EPYC, Intel Xeon).", "rev-vdW-DF2 single point on a slab, with a search for lower electronic states, 3 runs (64 to 81 atoms): 18 to 436 s each on 16 vCPUs (AMD EPYC, Intel Xeon).", "r²SCAN+rVV10 single point on a slab, with a search for lower electronic states, 2 runs (64 to 81 atoms): 115 to 131 s each on 16 vCPUs (AMD EPYC).", "optB88-vdW single point on a slab, with a search for lower electronic states, 2 runs (64 to 81 atoms): 35 to 44 s each on 16 vCPUs (AMD EPYC).", "RPBE single point on a slab, with a search for lower electronic states, 2 runs (64 to 81 atoms): 31 to 135 s each on 16 vCPUs (AMD EPYC, Intel Xeon).", "rev-vdW-DF2 force constants of an adsorbate by finite differences in the DFT code, 3 runs (81 atoms): 555 to 856 s each on 16 vCPUs (AMD EPYC, Intel Xeon)."]}